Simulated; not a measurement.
{"formula": "K4BaBr6", "space_group": "Cmcm", "property": "band gap", "method": {"name": "HSE06, without phonons or spin–orbit coupling, but for the values that name the coupling", "program": "dft", "known_error": "In our tests on ten ionic halides to which it gave 4 to 6 eV, HSE06 was 1.1 to 2.6 eV narrower than the measured band gap."}, "notes": ["The change that spin–orbit coupling makes to the gap is from HSE06 made self-consistent with it."], "structure": {"cell": {"a": 4.545, "b": 15.218, "c": 22.602}, "sites": [["K", "8f", 0, 0.0876, 0.1299], ["K", "8f", 0, 0.3577, 0.0388], ["Ba", "4c", 0, 0.8373, 0.25], ["Br", "4a", 0, 0, 0], ["Br", "4c", 0, 0.1906, 0.25], ["Br", "8f", 0, 0.2683, 0.5956], ["Br", "8f", 0, 0.4416, 0.1682]], "relaxed_in": "r²SCAN+rVV10", "starting_structure": "a calculated one from the Alexandria database"}, "values": {"band_gap_eV": 5.51, "gap_type": "direct", "valence_top_at": "Γ", "conduction_bottom_at": "Γ", "least_direct_gap_eV": 5.51, "band_gap_with_spin_orbit_eV": 5.39, "least_direct_gap_with_spin_orbit_eV": 5.39}, "ground_state": {"method": "r²SCAN+rVV10", "program": "dft", "energy_above_hull_meV_per_atom": 30, "band_gap_eV": 4.88, "magnetic_order": "none"}, "run_times": {"this_property": ["HSE06 single point (22 atoms, 12 k-points): 44 s on 32 vCPUs (AMD EPYC).", "r²SCAN+SOC single point with band energies (22 atoms, 12 k-points, with a search for the band edges): 28 min on 16 vCPUs (AMD EPYC).", "HSE06+SOC single point (22 atoms, 12 k-points): 18 min on 32 vCPUs (AMD EPYC).", "r²SCAN single point (22 atoms, 15 k-points): 17 s on 4 vCPUs (Intel Xeon).", "r²SCAN single point (22 atoms, 54 k-points): 17 s on 16 vCPUs (AMD EPYC).", "r²SCAN single point with band energies (22 atoms, 15 k-points, bands at 28 k-points): 25 s on 16 vCPUs (AMD EPYC).", "r²SCAN single point with band energies (22 atoms, 15 k-points, bands at 8 k-points): 25 s on 4 vCPUs (Intel Xeon).", "Together these used 18 vCPU-hours."]}}